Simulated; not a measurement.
{"formula": "AcMo3(BO3)4", "space_group": "R32", "property": "orbital make-up of the electronic states", "method": {"name": "r²SCAN+U (U = 2.7 eV on Mo), with Löwdin's projections of the states", "program": "our DFT code", "known_error": "In our tests on eleven compounds of Cr to Ni, VASP's U, which acts on other orbitals than our DFT code's, gave the d states 1 to 9 points more of the valence edge, in one made the lowest empty state another band's, and moved the d states' centre up by up to 0.4 eV and the anion's p down by up to 0.6 in the five where those were compared, while another choice of orbitals often changes a share by 10 to 60% of itself."}, "notes": ["Our DFT code projects the states on free atoms' orbitals, made orthogonal by Löwdin's method, and our own script averages over energy, so counts and shares are approximate.", "A shell's centre is the mean energy of the middle 80% of its filled states, over all its element's atoms, and its marks are the means around their 10% and 90% points. Its count includes its share of the bonds, so a formally empty shell has one too.", "What a shell has below the lowest energy that is counted, as in the 2s bands of N, O and F, is left out, so its count can be short.", "Energies are from the valence-band top, and states are counted down to −12 eV. A shell may have gaps between its marks, so its centre is a mean and needn't be a level. Weight in a distant band can pull a mark far out, and the centre too.", "The U lowers the filled states of the shell that it acts on and raises the empty ones, so these figures depend on its size.", "The shares of the highest filled and the lowest empty state are means over any states that are degenerate with them. Those within 0.3 eV can differ, since a flatter band nearby can outweigh that state.", "The rest of the states lies in shells that aren't named, such as most elements' outer s, or in no orbital, as between the atoms. Most metals' empty p shells aren't projected on, so their neighbours' counts and shares take in part of that weight.", "The d shell of Ac is wide enough to take in part of the neighbours' states, so its weight in the filled states can be too high.", "The f shell of Ac is empty in the free atom, so its count is mixed in from other states, and its weight in the filled states depends much on the projection.", "The values leave out spin–orbit coupling.", "The remaining notes are on the crystal's structure and ground state.", "The gap in r²SCAN+U may be too narrow, but a U on Mo or W can also open a gap in a crystal that is really a metal.", "r²SCAN+U can choose the wrong magnetic order, or give one to a crystal that really has none."], "caution": "The crystal's structure or ground state is in some doubt; see the notes after the results.", "values": {"filled_shells": {"Ac 6d": {"electrons_per_atom": 1.0, "centre_eV": -4.24, "lower_mark_eV": -6.8, "upper_mark_eV": -1.6}, "Ac 5f": {"electrons_per_atom": 0.4, "centre_eV": -3.85, "lower_mark_eV": -6.8, "upper_mark_eV": -1.5}, "Mo 4d": {"electrons_per_atom": 4.0, "centre_eV": -2.4, "lower_mark_eV": -6.6, "upper_mark_eV": -0.2}, "B 2p": {"electrons_per_atom": 1.0, "centre_eV": -5.71, "lower_mark_eV": -6.7, "upper_mark_eV": -3.3}, "O 2p": {"electrons_per_atom": 4.9, "centre_eV": -4.1, "lower_mark_eV": -7.1, "upper_mark_eV": -1.6}}, "shares_within_0.3_eV_of_the_valence_band_top_percent": {"Mo 4d": 59, "O 2p": 36, "B 2p": 1, "Ac 6d": 1, "the rest": 3}, "shares_within_0.3_eV_of_the_conduction_band_bottom_percent": {"Mo 4d": 71, "B 2p": 12, "O 2p": 7, "Ac 6d": 3, "Ac 5f": 1, "the rest": 6}, "shares_of_the_highest_filled_state_percent": {"Mo 4d": 56, "O 2p": 40, "Ac 6d": 1, "B 2p": 1, "the rest": 2}, "shares_of_the_lowest_empty_state_percent": {"Mo 4d": 58, "B 2p": 25, "O 2p": 9, "Ac 6d": 3, "the rest": 5}}, "structure": {"cell": {"a": 9.932, "c": 8.074}, "sites": [["Ac", "3a", 0, 0, 0], ["Mo", "9d", 0.5548, 0, 0], ["B", "3b", 0, 0, 0.5], ["B", "9e", 0.4415, 0, 0.5], ["O", "9e", 0.5818, 0, 0.5], ["O", "9e", 0.8611, 0, 0.5], ["O", "18f", 0.0249, 0.2185, 0.1824]], "relaxed_in": "r²SCAN+U (U = 2.7 eV on Mo)", "starting_structure": "a calculated one from the Alexandria database"}, "ground_state": {"method": "r²SCAN+U", "program": "our DFT code", "energy_above_hull_meV_per_atom": 29, "magnetic_order": "antiferromagnetic"}, "notes_on_the_results": {"notes": ["The remaining notes are on the crystal's structure and ground state.", "In its magnetic order, a distortion shifts atoms by up to 0.01 Å, which is averaged out in the structure that is given.", "A U works against bonds between atoms of Mo or W, and favours moments in their place. In this crystal, atoms of Mo or W have moments, and their polyhedra share edges or faces. Not all such neighbours really bond. But if these do, their moments, their couplings and the gap may be false, and a form with shorter bonds may be more stable. An oxide may also seem much more stable than it is: of 36 with such moments, the U lowered the energy above the hull in 28, and by over 100 meV per atom in 11."]}, "run_times": {"this_property": ["Our DFT code, r²SCAN+U single point with density of states (40 atoms, 48 k-points, 405-point k-mesh for the density of states, spin-polarised): 7.5 min on 16 vCPUs (Intel Xeon)."]}}